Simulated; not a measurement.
{"formula": "Mn2Co", "space_group": "C2/m", "property": "magnetic moments under pressure", "method": {"name": "r²SCAN, from cells of slightly less and more volume with the shape and atoms relaxed, at 0 K", "program": "dft", "known_error": "In our tests of r²SCAN on three strongly magnetic metals, the net moment's fall with pressure was within 12% of the measured one in two of them, but three times too small in YFe₂, and in 29 crystals whose d ln m/d ln V was 1 or more, another meta-GGA found no magnetic order in half, and typically differed by a factor of two in the rest."}, "notes": ["r²SCAN can give V, Cr or Mn moments that are too large, or that the real metal lacks, and may then make it far too soft. In one test, on ten metals in which a third or more of the atoms were of those elements and had at least 1 μB, three bulk moduli were 24 to 43% below the measured ones, and the rest within 18%.", "The remaining notes are on the crystal's structure and ground state.", "r²SCAN puts the magnetic metals Cr, Fe and Co too low in energy beside many of their compounds, so one that has been made can seem unstable, most of all where that element is among its competing phases.", "r²SCAN can give a metal moments that are too large, or that the real one lacks, and can choose the wrong order.", "r²SCAN's large moments on Mn made several metals' volumes over 5% too large in our tests."], "caution": "The crystal's structure or ground state is in some doubt; see the notes after the results.", "structure": {"cell": {"a": 8.605, "b": 4.186, "c": 5.088, "beta": 124.72}, "sites": [["Mn", "4i", 0.0032, 0, 0.2533], ["Mn", "4i", 0.3322, 0, 0.2583], ["Co", "4i", 0.3352, 0, 0.753]], "relaxed_in": "r²SCAN", "starting_structure": "a calculated one from the Alexandria database"}, "values": {"log_moment_slope_with_log_volume": 0.75, "hydrostatic_bulk_modulus_GPa": 114}, "ground_state": {"method": "r²SCAN", "program": "dft", "energy_above_hull_meV_per_atom": 116, "magnetic_order": "antiferromagnetic"}, "notes_on_the_results": {"notes": ["With 2% less and more volume (steps of 0.02 in ln V), and the shape and atoms relaxed, in the same magnetic order, the pressure changes by +2.40 and −2.17 GPa, which is a bulk modulus of 114 GPa. Each 1% of volume changes a by 0.34%, b by 0.34% and c by 0.33%, and the angles too.", "The integral of the spin density's size, which is 2.97 μB per atom, changes by −1.51% when squeezed and by +1.48% when stretched, so d ln m/d ln V is 0.75.", "The remaining notes are on the crystal's structure and ground state.", "The crystal's relaxation began in space group C2/c with 6 atoms in the primitive cell, and didn't keep that symmetry.", "The crystal lies 116 meV per atom above another structure of this formula, one from our own calculations in space group I4/mmm."]}, "run_times": {"this_property": ["r²SCAN relaxation in a fixed cell, 9 runs (12 atoms, 560 k-points, spin-polarised): from 15 s (3 steps) to 66 s (4 steps) on 16 vCPUs, summing to 6.7 min."]}}